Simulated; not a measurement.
{"property": "adsorption energy", "adsorbate": "AlEt3", "adsorbate_name": "triethylaluminium", "adsorbate_formula": "C6H15Al", "surface": "a free sheet of graphene", "series": ["Adsorption of compounds of Al on a free sheet of graphene, changing the ligands", "Adsorption of AlEt3 on layered materials, changing the material"], "definition": "The energy of the slab with one adsorbate, less those of the relaxed clean slab and the free adsorbate, so that a negative one means binding. It has no zero-point, thermal or spin–orbit term.", "method": "Plane-wave PAW DFT, with a dipole correction and Gaussian smearing of 0.2 eV, extrapolated to none. r²SCAN+rVV10 relaxed the slabs at a cutoff of 570 eV with a shifted 3×3 mesh. rev-vdW-DF2 and RPBE-D3 are self-consistent single points on those structures, at 510 eV. D3 is the dftd3 library's, with zero damping for RPBE. The free adsorbate is in a box, at Γ with 0.01 eV of smearing, relaxed from a conformer that the learned potential OrbMol chose. The DFT code's cutoffs are the middle of a smooth edge, and its single points have its search for lower electronic states. The slab's runs have no spin.", "slab": "The sheet has the bulk crystal's lattice, and one atom is held so that it can't drift. Its cell has 50 C, and one adsorbate on one side, which is 0.77 per nm².", "search": "The learned potential PET-MAD with D3 and another learned potential proposed poses from 240 starts and 48 further moves. DFT took a few steps in 10 trials, and went on to relax 4. The search was for the whole molecule, and didn't look for its reactions, whose products may lie much lower. Starts were put in contact, so a barrier may lie between the gas and a structure here.", "known_errors": "Against 9 measured energies of hydrocarbons, N₂ and CO on graphite or graphene, r²SCAN+rVV10 passed our check. It missed them by 0.01 eV on average (3% of their mean), and changes between like cases by 0.02 eV (7%). The other methods' errors in the energies were 6% in rev-vdW-DF2 and 6% in RPBE-D3. None of those adsorbates had Al, so this case counts as unchecked. In 76 adsorptions of molecules on silicon and, less often, its oxide and nitride, mostly weak ones, the mean differences from our values corrected to CCSD(T) were 8% (0.05 eV) for r²SCAN+rVV10, 10% for rev-vdW-DF2, 12% for ωB97M-V, 15% for RPBE-D3 and 17% for HSE06-D3. In 70 random cases, two searches that were at least as thorough as this one differed by over 0.05 eV in five (by up to 1.2 eV, or about 50%), and in a sixth only one of them found a minimum with the molecule whole. So a lower structure is missed in a few per cent or more. In 25 cases, 1.3 to 2 times the area moved the energy by 0.02 eV on average (1%), and 0.19 at most. In 27 cases on nine crystalline faces, a slab half as thick again moved it by 0.01 eV on average (1%) and 0.08 at most, but on rutile TiO₂(110) the thickness moved it by up to 0.3 eV (12%).", "notes": ["The energies count from a single molecule, but its vapour can be largely dimers or larger clusters, from which it would bind less strongly."], "adsorption_energy_eV": {"r²SCAN+rVV10": -0.69, "rev-vdW-DF2": -0.68, "RPBE-D3": -0.69}, "agreement": "The 3 functionals agree on the sign. They span 0.01 eV, or 1% of r²SCAN+rVV10's value.", "log10_of_the_desorption_rate_per_s": {"about": "Only an estimate, which takes the binding energy for the barrier. Its prefactor of 1e16 per second is assumed, and could be off by two or three powers of ten. Each 0.1 eV of error in the energy is about another, and r²SCAN+rVV10 mostly binds too strongly, so the true rate is probably higher, and may lie outside the range. A reaction may come first.", "150 °C": {"r²SCAN+rVV10": 8, "range_over_the_functionals": [8, 8]}, "300 °C": {"r²SCAN+rVV10": 10, "range_over_the_functionals": [10, 10]}}, "in_r²SCAN+rVV10": {"geometry": {"about": "A bond here is a distance within 0.4 Å of the sum of two covalent radii, or 0.3 Å with H.", "binding": "No atom of it is within bonding distance of the surface, and it has no ordinary hydrogen bond.", "pair_that_comes_nearest_to_a_bond_ang": {"adsorbate Al to surface C": 3.36}, "height_of_its_lowest_Al_over_the_outermost_C_ang": 3.39, "largest_move_in_the_slab_but_for_H_ang": {"C": 0.03}, "shortest_distance_to_its_periodic_images_ang": 5.78}, "parts_of_the_energy_eV": {"straining_the_slab": 0.0, "straining_the_adsorbate": 0.02, "between_its_periodic_images_without_the_slab": 0.0, "joining_the_two_in_those_shapes": -0.71}, "rVV10's_term_within_the_whole_eV": -0.44, "bader_charges_e": {"net_on_the_adsorbate's_atoms": -0.01}, "dipole_of_the_free_adsorbate_debye": 0.01, "work_function_clean_and_covered_eV": [4.27, 4.39], "other_relaxed_structures": [{"binding": "No atom of it is within bonding distance of the surface, and it has no ordinary hydrogen bond.", "energy_from_the_same_zero_eV": -0.66}], "structure": {"about": "In Å, from the slab's nearest atom, with z along the outward normal.", "cell_ang": [[12.274, 0.0, 0.0], [-6.137, 10.629, 0.0], [0.0, 0.0, 21.0]], "adsorbate": ["Al -2.45 -1.41 3.40", "C -5.23 -2.45 3.46", "C -4.40 -1.16 3.48", "H -6.31 -2.26 3.45", "H -5.01 -3.07 2.59", "H -5.03 -3.07 4.34", "H -4.62 -0.59 4.39", "H -4.72 -0.49 2.67", "C -0.16 -3.30 3.48", "C -1.69 -3.22 3.49", "H 0.27 -2.80 4.35", "H 0.21 -4.33 3.48", "H 0.26 -2.80 2.60", "H -2.12 -3.84 2.69", "H -2.08 -3.69 4.41", "C -1.96 1.52 3.46", "C -1.27 0.15 3.48", "H -2.61 1.63 2.59", "H -2.60 1.65 4.34", "H -1.26 2.36 3.44", "H -0.66 0.06 4.39", "H -0.53 0.09 2.67"], "nearest_atoms_of_the_slab": ["C 0.00 0.00 0.00", "C -4.91 0.00 0.00", "C -2.46 -4.25 0.01", "C -1.23 0.71 0.00", "C -4.91 -1.42 0.00", "C -1.23 -3.54 0.01", "C -3.68 2.13 0.00", "C -4.91 -4.25 0.00", "C 1.23 -2.13 0.00", "C -2.46 2.83 -0.01", "C 1.23 -3.54 0.00", "C -6.14 -3.54 0.00", "C -3.68 -3.54 0.01", "C -3.68 0.71 0.00", "C 0.00 -1.42 0.01", "C 0.00 -4.25 0.01", "C -1.23 2.13 -0.01", "C -6.14 -2.13 0.00", "C -3.68 -2.13 0.02", "C -1.23 -2.13 0.02", "C -2.46 0.00 0.01", "C 1.23 0.71 0.00", "C -6.14 0.71 0.00", "C -2.46 -5.67 0.01", "C -2.46 -1.42 0.03", "C -4.91 2.83 0.00", "C -4.91 -5.67 0.00", "C 2.46 -1.42 0.00"]}}, "orbital_levels_from_the_vacuum_eV": {"about": "An empty level within 1.2 eV of the vacuum is left out.", "r²SCAN+rVV10": {"free_adsorbate": {"highest_filled": -5.91}}}, "runs_below": "They are those on the slab with its adsorbate, and any that ran out of memory. The references' had like inputs, and are left out with their warnings. The first steps were stopped after six on purpose, which the DFT code can call a failure.", "run_times": ["relaxations with a learned potential, and not DFT (72 atoms): 36 s on one shared H100.", "search for poses with the learned potential PET-MAD-S 1.6.0 and D3 (72 atoms): 996 s on 16 vCPUs (Intel Xeon).", "r²SCAN+rVV10 first steps from several poses in the DFT code, 3 runs (72 atoms): 388 to 437 s each on 8 vCPUs (AMD EPYC, Intel Xeon).", "r²SCAN+rVV10 relaxation, 4 runs (72 atoms): 39 to 522 s each on 8 vCPUs (AMD EPYC, Intel Xeon).", "r²SCAN+rVV10 single point, 4 runs (72 atoms): 43 to 143 s each on 8 vCPUs (AMD EPYC, Intel Xeon).", "rev-vdW-DF2 and RPBE single points (72 atoms): 81 s on 8 vCPUs (Intel Xeon)."]}